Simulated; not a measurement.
{"material": "amorphous TiO₂", "defect": "Br in place of O", "method": "These results are calculated by density functional theory, in the hybrid HSE06 unless a key names another functional. The film is modelled by 6 periodic cells, with no surface, which were chosen from 8 for a low energy and a wide gap. First the learned potential PET-MAD-S 1.6 quenched them from the melt at about 50 K/ps, with springs to keep hot anions from pairing. r²SCAN then aged each by keeping whichever of over 100 local disturbances lowered it, and r²SCAN+rVV10 relaxed it to zero stress. Plain r²SCAN then relaxed its atoms once more. Each site is a random O atom of a cell. The film only relaxes about the defect, and isn't melted or annealed with it, so an impurity that was there during growth may be bonded otherwise. Our plane-wave PAW DFT code relaxed each charge at fixed volume and spin, first in r²SCAN (500 eV) from distorted starts and from the neighbouring charges' structures, and then in HSE06 (450 eV) from the best of those, at Γ. Spin–orbit coupling and zero-point motion are left out. Charged cells have Kumagai and Oba's correction, and vertical levels that of Gake et al., both in our own code, with the film's dielectric constants from perturbation theory in r²SCAN, at Γ in one to three of its cells.", "known_error": "In our tests, mostly on vacancies, H and main-group guests in oxides and nitrides, a site's thermodynamic level in HSE06 moved by 0.05 eV in VASP at the same structures (root mean square), by 0.2 in a cell four times as large, and by 0.2 with 60% more starts, which moved a mean of six sites by 0.1. Most hardly moved, and a few by 1 eV or more. Those starts moved HSE06's vertical levels by 0.4 eV, and formation energies in both HSE06 and r²SCAN by 0.2, apart from two sites in Si₃N₄. Where we compared them, HSE06's gaps of such cells lay from about 1.5 eV under measured ones (SiO₂ and AlN) to about 1 over (Nb₂O₅), so whether a level near an edge is in a real film's gap isn't settled.", "check_against_measurements": "In HSE06, eleven vertical levels in amorphous oxides were 0.9 eV from measured absorption, photoemission and detrapping energies (root mean square), which misses our bar of 0.6, though an absorption also has the attraction that these leave out. The error in a change was 1.2 eV, against 2.1 for predicting none. HSE06's thermodynamic levels in two silicate glasses failed against redox potentials in melts: under 80% of pairs were in order, and changes were worse than predicting none. A melt compensates each charge and these cells don't, and the errors follow the defect's charge, by about 1 eV for each unit.", "definitions": "A level is the Fermi level at which two relaxed charges are equal in energy, whatever barrier lies between them. A vertical level keeps the atoms of its first charge, and has no attraction between electron and hole. Each method's edges are its own highest filled and lowest empty levels of the same cell with nothing added. They can be tail states, and they and the film's own traps can lie on the miscoordinated atoms that a fast quench leaves. U is the level at which a charge gains an electron less that at which it loses one. It is given only at sites where every carrier is on or beside the defect, so its mean needn't be the difference of the mean levels. A carrier counts as spread if under about half of it lies in a sphere of 15 atoms' volume. So small a cell can't hold a shallow, hydrogen-like state. A state with no unpaired electron is spin-restricted. Each method has its own state of each charge, which is the lowest that it found, except that one with a spread carrier has to be 0.7 eV lower to count, and one with a carrier trapped elsewhere 0.5 eV. Charges that weren't tried can be lower, as the film itself can trap further carriers. A bond is any contact within 0.45 Å of the covalent radii's sum that no third atom bridges at over 80°. Formation energies have the Fermi level at the method's own valence edge, and exchange atoms with solid Br₂ and O₂ molecules. They leave out what the glass itself gained, where undoing the defect shows a gain. An atom's spin or share is that in its Voronoi cell.", "charges_tried": ["+1", "0", "−1"], "site": "5 of 6", "place_angstrom": [6.61, 8.27, 1.22], "bonds_of_the_O_that_was_there_in_r2scan": "Ti at 1.84, Ti at 2.00, Ti at 2.16 Å", "the_host_cells_atoms_by_number_of_bonds_in_r2scan": {"O": {"2": 16, "3": 49, "4": 7}, "Ti": {"5": 12, "6": 21, "7": 3}}, "structure_before_relaxing_made_from_the_r2scan_host": {"lattice_angstrom": [[10.598, 0.088, -0.123], [0.089, 10.547, -0.091], [-0.128, -0.089, 11.126]], "positions_angstrom": {"O1": [3.13, 9.48, 5.54], "O2": [3.75, 8.34, 9.42], "O3": [0.63, 1.91, 8.08], "O4": [7.34, 2.26, 3.4], "O5": [7.53, 2.37, 9.15], "O6": [6.27, 10.16, 5.37], "O7": [8.81, 9.53, 0.02], "O8": [8.12, 7.13, 4.63], "O9": [8.92, 0.26, 5.01], "O10": [9.63, 1.46, 10.42], "O11": [5.44, 4.07, 9.72], "O12": [1.95, 5.38, 2.14], "O13": [6.67, 7.08, 6.96], "O14": [5.39, 8.2, 3.67], "O15": [3.64, 4.04, 0.66], "O16": [0.79, 0.66, 3.8], "O17": [9.02, 5.43, 6.49], "O18": [6.1, 1.52, 6.97], "O19": [10.34, 7.64, 5.94], "O20": [7.91, 5.31, 10.35], "O21": [2.17, 3.1, 3.22], "O22": [5.11, 6.12, 11.08], "O23": [2.23, 6.89, 5.01], "O24": [5.13, 3.42, 3.04], "O25": [3.52, 4.98, 4.67], "O26": [7.21, 5.79, 2.03], "O27": [8.35, 9.03, 6.47], "O28": [0.64, 10.0, 6.58], "O29": [6.01, 10.56, 2.42], "O30": [3.5, 0.93, 7.66], "O31": [9.66, 4.08, 8.82], "O32": [0.9, 4.98, 6.38], "O33": [2.56, 6.31, 10.87], "O34": [4.18, 6.16, 2.51], "O35": [1.37, 2.35, 0.89], "O36": [4.38, 1.67, 1.07], "O37": [5.25, 1.43, 9.38], "O38": [9.12, 7.21, 8.45], "O39": [0.69, 5.95, 9.11], "O40": [3.6, 5.98, 8.48], "O41": [7.16, 1.04, 0.64], "O42": [3.0, 0.09, 2.86], "O43": [9.89, 7.13, 0.0], "O44": [0.43, 8.78, 4.14], "O45": [6.05, 5.76, 4.3], "O46": [0.76, 10.27, 1.14], "O47": [2.78, 3.23, 9.5], "O48": [1.81, 7.35, 7.38], "O49": [5.58, 9.85, 10.35], "O50": [8.08, 4.43, 4.51], "O51": [7.53, 10.13, 8.44], "O52": [6.28, 7.63, 9.26], "O53": [3.29, 3.84, 7.0], "O54": [4.33, 6.8, 6.23], "O55": [10.52, 4.6, 0.42], "O56": [8.95, 1.49, 7.19], "O57": [2.75, 0.55, 10.2], "O58": [4.0, 8.55, 0.94], "O59": [9.91, 2.73, 2.27], "O60": [2.97, 8.24, 3.13], "O61": [1.12, 8.0, 1.58], "O62": [0.93, 8.61, 9.83], "O63": [8.27, 8.79, 3.0], "O64": [1.73, 1.91, 5.9], "O65": [6.5, 4.29, 7.0], "O66": [9.08, 0.44, 2.24], "O67": [4.9, 9.3, 7.54], "O68": [9.97, 2.68, 5.0], "O69": [6.81, 3.5, 1.24], "O70": [4.1, 1.34, 4.84], "O71": [-0.13, 4.94, 3.57], "Ti72": [7.53, 0.26, 6.55], "Ti73": [-0.62, 4.42, 5.19], "Ti74": [2.81, 5.58, 6.51], "Ti75": [0.62, 4.04, 2.14], "Ti76": [2.39, 1.54, 4.17], "Ti77": [2.83, 2.16, 11.14], "Ti78": [10.36, 1.41, 0.96], "Ti79": [6.63, 4.93, 0.08], "Ti80": [4.56, 0.14, 6.1], "Ti81": [7.0, 7.32, 3.13], "Ti82": [5.91, 1.85, 1.92], "Ti83": [4.88, 7.5, 7.9], "Ti84": [9.0, 1.65, 3.63], "Ti85": [9.2, 8.66, 4.8], "Ti86": [9.77, 5.48, 10.18], "Ti87": [9.52, 2.36, 8.8], "Ti88": [4.16, 10.36, 9.14], "Ti89": [2.43, 2.4, 7.66], "Ti90": [1.58, 8.54, 5.8], "Ti91": [3.72, 4.79, 10.17], "Ti92": [6.8, 0.66, 9.95], "Ti93": [6.84, 4.29, 3.14], "Ti94": [7.78, 9.87, 1.47], "Ti95": [1.46, 9.57, 2.8], "Ti96": [2.67, 6.98, 1.54], "Ti97": [10.57, 8.75, 0.02], "Ti98": [10.46, 6.39, 7.28], "Ti99": [7.19, 5.58, 5.88], "Ti100": [4.5, 9.42, 2.48], "Ti101": [0.01, 1.09, 6.36], "Ti102": [2.07, 7.3, 9.3], "Ti103": [7.72, 8.19, 8.07], "Ti104": [3.97, 6.92, 4.31], "Ti105": [6.11, 2.94, 8.19], "Ti106": [3.55, 4.41, 2.94], "Ti107": [5.35, 7.99, 10.91], "Br108": [6.61, 8.27, 1.22]}}, "gap_in_hse06_ev": 4.22, "gap_in_r2scan_ev": 2.98, "levels": [{"charges": "+1/0", "above_valence_edge_in_hse06_ev": 3.37, "below_conduction_edge_in_hse06_ev": 0.84, "above_valence_edge_in_r2scan_ev": 2.69, "notes_on_hse06": ["Here the spin changes on the atoms beside the Br, and hardly on the Br itself."]}, {"charges": "0/−1", "above_valence_edge_in_hse06_ev": 3.59, "below_conduction_edge_in_hse06_ev": 0.63, "above_valence_edge_in_r2scan_ev": 2.9, "notes_on_hse06": ["Here the spin changes on the atoms beside the Br, and hardly on the Br itself."]}], "vertical_levels": [{"from_charge": "0", "to_charge": "+1", "above_valence_edge_in_hse06_ev": 2.48, "below_conduction_edge_in_hse06_ev": 1.73}, {"from_charge": "−1", "to_charge": "0", "above_valence_edge_in_hse06_ev": 2.68, "below_conduction_edge_in_hse06_ev": 1.54}], "u_by_charge_in_hse06_ev": {"0": 0.21}, "states_in_hse06": [{"charge": "+1", "unpaired_electrons": 0, "lowest_of_the_charges_tried_at_fermi_levels": "below 3.37 eV", "formation_energy_in_r2scan_ev": 2.05, "correction_included_in_hse06_ev": 0.19, "bonds_of_the_added_Br": "Ti at 2.47, Ti at 2.50, Ti at 2.64 Å", "unpaired_electrons_tried_in_either_method": [0], "starts": {"HSE06": 1, "r²SCAN": 7}, "largest_force_ev_per_angstrom": 0.03, "relaxed_positions_of_atoms_that_moved_over_0.15_angstrom": {"O7": [9.07, 9.77, 0.15], "O8": [8.22, 7.06, 4.72], "O26": [7.44, 5.66, 2.34], "O46": [0.91, 10.31, 1.16], "O50": [8.06, 4.3, 4.65], "O52": [6.16, 7.59, 9.14], "O58": [4.15, 8.49, 1.02], "O63": [8.18, 8.85, 3.16], "O66": [9.23, 0.44, 2.38], "Ti79": [6.52, 4.78, -0.09], "Ti81": [7.08, 7.18, 3.35], "Ti83": [4.85, 7.52, 7.74], "Ti94": [7.94, 10.05, 1.59], "Ti107": [4.96, 7.94, 10.6], "Br108": [7.21, 7.83, 0.79]}}, {"charge": "0", "unpaired_electrons": 1, "carriers": "on or beside the defect", "lowest_of_the_charges_tried_at_fermi_levels": "above 3.37 eV and below 3.59 eV", "formation_energy_in_r2scan_ev": 4.74, "bonds_of_the_added_Br": "Ti at 2.48, Ti at 2.48, Ti at 2.63 Å", "atoms_with_most_spin": [{"atom": "Ti107", "spin": 0.73, "from_the_added_atom_angstrom": 2.5, "bonds": "O at 1.95, O at 1.96, O at 2.00, O at 2.02, O at 2.02, Br at 2.48 Å"}, {"atom": "Ti83", "spin": 0.11, "from_the_added_atom_angstrom": 4.7, "bonds": "O at 1.83, O at 1.87, O at 1.87, O at 2.10, O at 2.10, O at 2.14 Å"}], "other_minima": [{"uncorrected_energy_over_this_in_hse06_ev": 0.17, "unpaired_electrons": 1}], "unpaired_electrons_tried_in_either_method": [1], "starts": {"HSE06": 3, "r²SCAN": 9}, "largest_force_ev_per_angstrom": 0.038, "relaxed_positions_of_atoms_that_moved_over_0.15_angstrom": {"O2": [3.59, 8.45, 9.23], "O7": [9.04, 9.76, 0.15], "O8": [8.24, 7.05, 4.69], "O11": [5.35, 3.96, 9.58], "O22": [5.11, 5.92, 11.01], "O26": [7.47, 5.65, 2.34], "O33": [2.66, 6.44, 10.85], "O50": [8.07, 4.3, 4.63], "O52": [6.19, 7.59, 9.1], "O63": [8.18, 8.85, 3.15], "O66": [9.21, 0.45, 2.36], "Ti79": [6.54, 4.71, -0.15], "Ti81": [7.08, 7.18, 3.34], "Ti92": [6.72, 0.54, 9.95], "Ti94": [7.92, 10.05, 1.58], "Ti107": [4.95, 7.87, 10.59], "Br108": [7.17, 7.82, 0.79]}}, {"charge": "−1", "unpaired_electrons": 2, "carriers": "on or beside the defect", "lowest_of_the_charges_tried_at_fermi_levels": "above 3.59 eV", "formation_energy_in_r2scan_ev": 7.64, "correction_included_in_hse06_ev": -0.15, "bonds_of_the_added_Br": "Ti at 2.45, Ti at 2.49, Ti at 2.69 Å", "atoms_with_most_spin": [{"atom": "Ti94", "spin": 0.84, "from_the_added_atom_angstrom": 2.4, "bonds": "O at 1.90, O at 2.02, O at 2.03, O at 2.06, O at 2.09, Br at 2.45 Å"}, {"atom": "Ti107", "spin": 0.75, "from_the_added_atom_angstrom": 2.5, "bonds": "O at 1.94, O at 1.96, O at 2.00, O at 2.02, O at 2.02, Br at 2.49 Å"}], "other_minima": [{"uncorrected_energy_over_this_in_hse06_ev": 0.15, "unpaired_electrons": 2, "carriers": "some trapped elsewhere in the film"}, {"uncorrected_energy_over_this_in_hse06_ev": 0.55, "unpaired_electrons": 0, "carriers": "some trapped elsewhere in the film"}], "unpaired_electrons_tried_in_either_method": [0, 2], "starts": {"HSE06": 3, "r²SCAN": 14}, "largest_force_ev_per_angstrom": 0.016, "relaxed_positions_of_atoms_that_moved_over_0.15_angstrom": {"O2": [3.62, 8.46, 9.26], "O7": [9.29, 10.0, 0.16], "O8": [8.24, 7.02, 4.74], "O10": [9.75, 1.65, 10.41], "O11": [5.34, 3.98, 9.58], "O22": [5.1, 5.95, 11.03], "O26": [7.49, 5.69, 2.36], "O43": [9.91, 7.3, -0.13], "O46": [1.03, 10.36, 1.19], "O50": [8.08, 4.29, 4.62], "O52": [6.2, 7.6, 9.11], "O55": [10.48, 4.75, 0.47], "O63": [8.2, 8.81, 3.22], "O66": [9.27, 0.42, 2.43], "O69": [6.68, 3.57, 1.22], "Ti78": [10.3, 1.25, 0.95], "Ti79": [6.53, 4.75, -0.16], "Ti81": [7.11, 7.2, 3.36], "Ti94": [7.82, 10.09, 1.64], "Ti97": [10.71, 8.88, 0.05], "Ti107": [4.99, 7.9, 10.63], "Br108": [7.26, 7.87, 0.76]}}]}